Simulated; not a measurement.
{"formula": "Cr4Mn2Ga3C3", "space_group": "C2/c", "property": "orbital make-up of the electronic states", "method": {"name": "r²SCAN, with Löwdin's projections of the states", "program": "our DFT code", "known_error": "In our tests on 61 crystals, our DFT code and VASP agreed within 0.05 eV on a centre and 1 point on a share nine times in ten, but another choice of orbitals often changes a share by 10 to 60% of itself, and typically moves a centre by 0.1 eV, or by 0.3 for an early metal's d and 0.7 for a metal's p."}, "notes": ["Our DFT code projects the states on free atoms' orbitals, made orthogonal by Löwdin's method, and our own script averages over energy, so counts and shares are approximate.", "A shell's centre is the mean energy of the middle 80% of its filled states, over all its element's atoms, and its marks are the means around their 10% and 90% points. Its count includes its share of the bonds, so a formally empty shell has one too.", "Energies are from the Fermi level, and states are counted down to −12 eV, or −17 for Cr 3d, Ga 4s, Ga 4p and C 2p. A shell may have gaps between its marks, so its centre is a mean and needn't be a level. Weight in a distant band can pull a mark far out, and the centre too.", "Densities of states are of both spins, and are converged to about 5%, except beside narrow peaks and in dips. Those at the Fermi level are averaged over about 0.1 eV, so beside a steep edge they take in its tail.", "The rest of the states lies in shells that aren't named, such as most elements' outer s, or in no orbital, as between the atoms. Most metals' empty p shells aren't projected on, so their neighbours' counts and shares take in part of that weight.", "The remaining notes are on the crystal's structure and ground state.", "r²SCAN can give a metal moments that are too large, or that the real one lacks, and can choose the wrong order."], "structure": {"cell": {"a": 8.676, "b": 5.04, "c": 12.977, "beta": 102.98}, "sites": [["Cr", "8f", 0.1111, 0.0871, 0.0843], ["Cr", "8f", 0.224, 0.0817, 0.4158], ["Mn", "8f", 0.051, 0.4179, 0.9065], ["Ga", "4e", 0, 0.9284, 0.25], ["Ga", "8f", 0.1725, 0.4117, 0.2503], ["C", "4c", 0.25, 0.25, 0], ["C", "8f", 0.0831, 0.2506, 0.5]], "relaxed_in": "r²SCAN", "starting_structure": "a calculated one from the Open Quantum Materials Database"}, "values": {"filled_shells": {"Cr 3d": {"electrons_per_atom": 5.1, "centre_eV": -2.48, "lower_mark_eV": -6.3, "upper_mark_eV": -0.5}, "Mn 3d": {"electrons_per_atom": 5.6, "centre_eV": -2.83, "lower_mark_eV": -5.3, "upper_mark_eV": -0.7}, "Ga 4s": {"electrons_per_atom": 1.1, "centre_eV": -6.72, "lower_mark_eV": -9.9, "upper_mark_eV": -2.9}, "Ga 4p": {"electrons_per_atom": 2.2, "centre_eV": -3.81, "lower_mark_eV": null, "upper_mark_eV": -1.3}, "C 2p": {"electrons_per_atom": 3.3, "centre_eV": -4.54, "lower_mark_eV": -6.3, "upper_mark_eV": -1.8}}, "states_at_the_fermi_level_per_eV_per_atom": 0.31, "mean_states_per_eV_per_atom_in_ranges_from_the_fermi_level": {"−1.5 to 0 eV": 0.67, "−0.3 to 0 eV": 0.47, "0 to 0.3 eV": 0.27, "0 to 1.5 eV": 0.49}, "shares_at_the_fermi_level_percent": {"Cr 3d": 52, "Mn 3d": 25, "Ga 4p": 11, "C 2p": 8, "Ga 4s": 2, "the rest": 2}, "states_at_the_fermi_level_per_eV_per_atom_of_its_element": {"Cr 3d": 0.48, "Mn 3d": 0.47, "Ga 4s": 0.028, "Ga 4p": 0.13, "C 2p": 0.093}}, "ground_state": {"method": "r²SCAN", "program": "our DFT code", "energy_above_hull_meV_per_atom": 0, "magnetic_order": "antiferromagnetic"}, "notes_on_the_results": {"notes": ["Part of Ga 4p lies far down, among the s bands, which pull its lower mark down to −8.5 eV, so that isn't given as a value.", "Within 1.5 eV of the Fermi level the density of states, per eV and atom and averaged over about 0.1 eV, is highest (0.86) at −0.65 eV. Within 1.5 eV of the Fermi level it is lowest (0.23) at +0.15 eV."]}, "run_times": {"this_property": ["Our DFT code, r²SCAN single point with density of states (24 atoms, 9×9×9 k-mesh, 16×16×16 k-mesh for the density of states, spin-polarised): 51 min on 16 vCPUs (Intel Xeon)."]}}